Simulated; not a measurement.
{"title": "On bare rutile TiO₂(110), one Ti atom takes 2 HCOO", "sort": "removal by an acid", "process": "A model of a step in thermal atomic layer etching. Materials and reagents are varied systematically, so this pair needn't be a known or workable etch.", "surface": "bare rutile TiO₂(110). The reacting atom is one of the top Ti atoms, chosen for its low coordination. It starts with 5 O as neighbours.", "notation": "Each energy is that of its equation's right side less the left, so it's negative where energy is released. What isn't in square brackets is a gas.", "series": [{"series": "On oxides, a metal atom takes 2 HCOO", "what_changes": "the surface", "here": "bare rutile TiO₂(110)"}, {"series": "On the (110) face of a rutile dioxide, a metal atom takes 2 HCOO", "what_changes": "the compound", "here": "TiO₂"}, {"series": "On bare rutile TiO₂(110), one Ti atom takes 2 of an anionic ligand", "what_changes": "the ligand", "here": "HCOO"}, {"series": "On bare rutile TiO₂(110), one Ti atom takes one HCOO after another", "what_changes": "their number", "here": 2}], "method": {"slab": "The slab was cut from the bulk crystal, with 3 trilayers, of which the lowest is held. Its back has split water, which stands in for the crystal below. For this record DFT relaxed all but the 54 held atoms of the slab's 126 (Ti₃₆H₁₂O₇₈), in a periodic cell of 10.97 by 10.97 Å at 72° (1.15 nm²) that is 30 Å high.", "dft": "Plane-wave PAW DFT in our DFT code, with a cutoff of 570 eV (around which the plane waves fade out), the Γ point alone, Gaussian smearing of 0.02 eV and a dipole correction. Each gas is one molecule in a box, at the same cutoff. Structures were converged on r²SCAN+rVV10's own forces, to 0.03 eV/Å unless a doubt says otherwise, by our optimiser, in which a learned potential only chooses the next point. Each energy is then a single point with a search for lower electronic states, magnetic ones included. The values in HSE06-D3(BJ), rev-vdW-DF2, RPBE and ωB97M-V are such single points on r²SCAN+rVV10's structures, and not those methods' own minima or saddles. RPBE has no dispersion term, so can put a state that dispersion binds, as it does a large adsorbed molecule, far too high.", "search": "Each changed surface was searched with the potential PET-MAD-S 1.6, learned from r²SCAN without spin, with D3(BJ) added, in 432 to 528 relaxations from random starts, short hot dynamics, ligands placed anew, hops of anions and hops of protons. Only forms in which every ligand is whole and bonded to the reacting atom, and no other metal atom has moved by over 1.6 Å, were counted. Those counts include a deeper search, from new starts and with more moves of anions, for the surface with 1 HCOO on its Ti atom and 1 H on its O atoms and the surface with 2 HCOO on its Ti atom and 2 H on its O atoms. Molecules' shapes and spins were searched with the learned potential OrbMol-v2. DFT relaxed the lowest one or few of each, and its own lowest is given. A lower form may exist."}, "known_errors": ["This sort missed our check against whether acetylacetone etches oxide powders continuously, a little or not at all, which tests only an order. Over 9 cases, the energy of an atom's whole removal from one flat face in r²SCAN+rVV10 put 7 of 20 like pairs (35%) in the measured order, where the mark was 75% and chance gives 50%. So these energies alone don't tell which oxides an acid etches. No other acid was tested. Split afterwards, 4 of 6 pairs of one valence were right, but only 3 of the other 14. The likely reason is that these energies lack the entropy of the gas that is used up, and so favour a metal that takes more ligands.", "A search with twice the effort and another seed led DFT to a form of one of the changed surfaces over 0.1 eV lower in 11 of 46 repeated cases (by up to 1.33 eV). Those repeats were made without any deeper search. On halides, slabs with 1.5 to 2.1 times the atoms changed 12 cases' energies by 0.076 eV on average (2.1% of their mean size), and by at most 0.22. VASP, on the same structures and where it found the same total moments, changed 26 cases' energies by 0.035 eV on average (1.3% of their mean size), and by at most 0.18. A finer k-mesh changed 24 cases' energies by 0.007 eV on average (0.2% of their mean size), and by at most 0.08.", "With two or more ligands on the atom, one search alone can miss a far lower form. ", "Molecules and crystals passed our check of the changes between like cases, against measured or tabulated enthalpies, which include the vibrations that these energies lack. r²SCAN+rVV10's mean errors, with their shares of the enthalpies' mean size, were 0.17 eV (5%) for 19 sublimations of halides, 0.10 eV (9%) for 13 gaseous dimers and adducts, 0.31 eV (33%) for 9 gas reactions that each exchange two to four F for Cl (half of it from InF₃ alone) and 0.33 eV (35%) for 4 reactions that form gaseous acetylacetonates. In the first two groups its values mostly lie above the enthalpies. On r²SCAN+rVV10's structures the four shares were 4, 8, 50 and 52% in HSE06-D3(BJ); 11, 10, 39 and 46% in rev-vdW-DF2; 43, 42, 41 and 53% in RPBE; 4, 5, 35 and 24% in ωB97M-V.", "Energies are electronic ones, extrapolated to no smearing, with no zero-point, thermal or entropy terms and no spin–orbit coupling. They hold for this slab and coverage, and the slab's size wasn't varied for this case.", "These are differences between minima. No barrier was calculated, nor any decomposition of the ligands, and each gas is the one written molecule, though some would condense or form larger ones."], "doubts": ["Some of these results are doubtful; see the notes after them."], "values": [{"quantity": "energy to take up the last ligand from its acid", "definition": "[the surface with 1 HCOO on its Ti atom and 1 H on its O atoms] + HCOOH → [the surface with 2 HCOO on its Ti atom and 2 H on its O atoms]", "eV": {"r²SCAN+rVV10": -0.86, "HSE06-D3(BJ)": -0.64, "rev-vdW-DF2": -0.63, "RPBE": 0.4, "ωB97M-V": -0.78}, "agreement": "The 4 methods with dispersion agree on the sign, and span 0.23 eV, or 27% of r²SCAN+rVV10's value. RPBE, without dispersion, has the opposite sign to r²SCAN+rVV10."}], "notes": ["In the search for the surface with 2 HCOO on its Ti atom and 2 H on its O atoms, the learned potential met a form 1.18 eV below its own lowest, in which a ligand was no longer bonded to the reacting atom, and which DFT didn't calculate. That form was passed over, so the state may be metastable."], "states": {"about": "All of these are r²SCAN+rVV10's, unless a key names another method. An atom's number is its place in the cell, and a bonded neighbour is any atom within about 1.3 times the sum of the covalent radii. A slab's gap and edges are those of the whole thin slab at its k-points, surface states and underside included, so they aren't the material's own. The dipole is the whole cell's, and is positive where its positive end is on top. Numbers differ from state to state. Positions are those of the reacting atom, its ligands and their bonded neighbours, or of the atoms around a vacancy, with the vacuum along +z.", "each": [{"state": "the starting surface", "formula": "Ti₃₆H₁₂O₇₈", "bonded_neighbours_Å": {"Ti98": "O86 1.79, O110 1.94, O109 1.94, O119 1.94, O118 1.94"}, "bonds_that_tie_it_to_the_surface_Å": {"Ti98": [1.79, 1.94, 1.94, 1.94, 1.94]}, "bader_charges_e": {"Ti98": 2.33}, "gap_eV": {"r²SCAN+rVV10": 2.27, "HSE06-D3(BJ)": 3.43}, "band_edges_from_the_vacuum_eV": {"r²SCAN+rVV10": {"highest_filled": -7.53, "lowest_empty": -5.26}, "HSE06-D3(BJ)": {"highest_filled": -8.27, "lowest_empty": -4.84}}, "dipole_e_Å": -0.52, "positions_Å": "O86 2.40 1.74 12.84; Ti98 2.40 1.73 14.64; O109 0.49 1.84 14.97; O110 2.87 3.58 14.97; O118 1.93 -0.13 14.95; O119 4.31 1.62 14.95"}, {"state": "the surface with 1 HCOO on its Ti atom and 1 H on its O atoms", "formula": "Ti₃₆CH₁₄O₈₀", "other_starts_relaxed_by_dft_lie_higher_by_eV": [0.37, 0.42], "bonded_neighbours_Å": {"Ti98": "O118 1.93, O109 1.93, O86 1.95, O110 1.96, O119 1.96, O129 2.06", "H131": "O122 0.96"}, "bonds_that_tie_it_to_the_surface_Å": {"Ti98": [1.93, 1.93, 1.95, 1.96, 1.96]}, "ligands'_bonds_to_metal_atoms_Å": ["HCOO: O127–Ti97 2.04, O129–Ti98 2.06"], "rise_from_its_starting_place_Å": 0.16, "bader_charges_e": {"Ti98": 2.38, "O127": -1.22, "O129": -1.23, "sum over the ligands": -0.64}, "gap_eV": {"r²SCAN+rVV10": 2.25, "HSE06-D3(BJ)": 3.41}, "dipole_e_Å": -0.2}, {"state": "the surface with 2 HCOO on its Ti atom and 2 H on its O atoms", "formula": "Ti₃₆C₂H₁₆O₈₂", "other_starts_relaxed_by_dft_lie_higher_by_eV": [0.07, 0.16, 0.32], "bonded_neighbours_Å": {"Ti98": "O110 1.91, O118 1.91, O119 2.00, O109 2.01, O134 2.14, O129 2.15, O86 2.45", "H131": "O122 0.97", "H136": "O125 0.97"}, "bonds_that_tie_it_to_the_surface_Å": {"Ti98": [1.91, 1.91, 2.0, 2.01, 2.45]}, "ligands'_bonds_to_metal_atoms_Å": ["HCOO: O127–Ti97 2.07, O129–Ti98 2.15", "HCOO: O132–Ti99 2.07, O134–Ti98 2.14"], "rise_from_its_starting_place_Å": 0.66, "bader_charges_e": {"Ti98": 2.35, "O127": -1.24, "O129": -1.23, "O132": -1.24, "O134": -1.23, "sum over the ligands": -1.31}, "gap_eV": {"r²SCAN+rVV10": 2.25, "HSE06-D3(BJ)": 3.4}, "band_edges_from_the_vacuum_eV": {"r²SCAN+rVV10": {"highest_filled": -6.72, "lowest_empty": -4.47}, "HSE06-D3(BJ)": {"highest_filled": -7.43, "lowest_empty": -4.03}}, "dipole_e_Å": 0.0, "positions_Å": "O86 2.40 1.74 12.85; Ti97 0.02 0.03 14.76; Ti98 2.40 1.73 15.30; Ti99 4.77 3.44 14.76; O109 0.48 1.89 14.74; O110 2.82 3.57 15.02; O118 1.98 -0.11 15.01; O119 4.31 1.58 14.74; O122 0.44 4.36 16.11; O125 4.35 -0.89 16.11; O127 -0.09 0.19 16.82; C128 0.34 1.17 17.47; O129 1.25 1.96 17.10; H130 -0.10 1.36 18.45; H131 0.79 3.78 16.80; O132 4.89 3.28 16.82; C133 4.46 2.30 17.47; O134 3.55 1.51 17.10; H135 4.90 2.11 18.45; H136 4.01 -0.31 16.81"}, {"state": "HCOOH", "formula": "CH₂O₂", "bonded_neighbours_Å": {"H1": "O2 0.97"}, "bader_charges_e": {"H1": 0.59, "O4": -1.21}}]}, "notes_on_the_results": {"doubts": ["Binding on this face swings with the number of layers. On the bare slab, split water is bound about 0.1 eV (8%) more strongly than the mean for six and seven layers, and NH₃ within 2% of it. The slab's highest filled level lies in its lower half, about 0.3 eV inside the upper half's gap."]}, "run_times": ["r²SCAN+rVV10 relaxation in our DFT code, with the learned potential PET-MAD choosing the steps, 8 runs (126 to 136 atoms): 57 to 137 s each on 16 vCPUs (AMD EPYC, Intel Xeon).", "r²SCAN+rVV10 single point in our DFT code, with a search for lower electronic states, 8 runs (126 to 136 atoms): 87 to 302 s each on 16 vCPUs (AMD EPYC, Intel Xeon).", "search for low forms with the learned potential PET-MAD and D3(BJ), 6 runs (129 to 136 atoms): 1,310 to 6,318 s each on 16 vCPUs (AMD EPYC, Intel Xeon).", "search for low forms with the learned potential PET-MAD and D3(BJ) (126 atoms): 2,694 s on 32 vCPUs (AMD EPYC).", "rev-vdW-DF2 single point in our DFT code, with a search for lower electronic states, 3 runs (126 to 136 atoms): 41 to 85 s each on 16 vCPUs (AMD EPYC, Intel Xeon).", "RPBE single point in our DFT code, with a search for lower electronic states, 3 runs (126 to 136 atoms): 26 to 54 s each on 16 vCPUs (AMD EPYC, Intel Xeon).", "HSE06-D3(BJ) single point in our DFT code, with a search for lower electronic states (126 atoms): 19 s on one H200.", "ωB97M-V single point in our DFT code, with a search for lower electronic states (126 atoms): 35 s on one H100.", "HSE06-D3(BJ) single point in our DFT code, with a search for lower electronic states, 2 runs (131 to 136 atoms): 467 to 517 s each on 16 vCPUs (Intel Xeon).", "ωB97M-V single point in our DFT code, with a search for lower electronic states, 2 runs (131 to 136 atoms): 1,237 to 1,339 s each on 16 vCPUs (AMD EPYC).", "search for a molecule's low forms with the learned potential OrbMol-v2 (5 atoms): 11 s on 8 vCPUs (AMD EPYC).", "r²SCAN+rVV10 relaxation of a molecule in our DFT code, with the learned potential OrbMol-v2 choosing the steps (5 atoms): 16 s on 16 vCPUs (AMD EPYC).", "r²SCAN+rVV10 single point of a molecule in our DFT code, with a search for lower electronic states (5 atoms): 40 s on 8 vCPUs (AMD EPYC).", "rev-vdW-DF2 single point of a molecule in our DFT code, with a search for lower electronic states (5 atoms): 21 s on 8 vCPUs (AMD EPYC).", "RPBE single point of a molecule in our DFT code, with a search for lower electronic states (5 atoms): 13 s on 8 vCPUs (AMD EPYC).", "HSE06-D3(BJ) single point of a molecule in our DFT code, with a search for lower electronic states (5 atoms): 28 s on 8 vCPUs (AMD EPYC).", "ωB97M-V single point of a molecule in our DFT code, with a search for lower electronic states (5 atoms): 72 s on 8 vCPUs (AMD EPYC)."]}